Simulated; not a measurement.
{"step": "cyclo[C(CH2CH3)(O)CHCHCHCH]* → (EtCp)* + O*", "abbreviations": {"EtCp": "ethylcyclopentadienyl, C7H9"}, "face": "Co(0001)", "about": "Part of a network of reactions for the thermal atomic layer deposition of Co on itself. The slab was cut from the crystal at rev-vdW-DF2's lattice (a = 2.478, c = 4.003 Å), and is 6.0 Å thick, with its lowest 50% of atoms held. It's a magnet in rev-vdW-DF2, with up to 1.7 μB on an atom, and the learned potentials that proposed its structures take no spin. In rev-vdW-DF2's tests of this slab with Cl, CO and an adatom, a finer k-mesh than the energies' moved an energy of adsorption by up to 0.02 eV (1.2%), a wider cell (where the site was the same) by 0.01 eV (0.7%), and more held layers by 0.02 eV (0.9%), where the percentages are of those energies' mean size. r²SCAN+rVV10 makes the clean slab a stronger magnet than rev-vdW-DF2 does (1.80 μB an atom against 1.67), and can stand apart on it: counted from CH₄ and H₂, it puts a C atom 0.67 eV higher, against at most 0.13 on the pure metals without spin.", "method": "Plane-wave PAW DFT in our DFT code. rev-vdW-DF2 made the structures and vibrations, from starts that learned potentials proposed, and r²SCAN+rVV10, optB88-vdW and RPBE are single points on those structures. optB88-vdW is close kin to rev-vdW-DF2, so their agreement shows little, and RPBE has no dispersion, so it binds large fragments too weakly. A star marks what is adsorbed. Each fragment is alone in its cell on a clean face, where a film that grows is crowded and rough. Energies are electronic, with no zero-point energy unless they say so. The slab is Co64, with its lowest 32 atoms held, in a cell of 0.85 nm² by 25 Å, with a dipole correction. Its k-mesh is 2×2 shifted for structures and 3×3 shifted for energies, which are extrapolated from a Gaussian smearing of 0.2 eV. Each energy had a search for lower electronic states. rev-vdW-DF2's also tested for a magnet, and the other methods have spin only where it found one. Wavenumbers are with the slab held still, so by the reduced mass the stretch of a bond to one of its atoms is too low, by up to about half where that atom is much the lighter. Reactants and products are each at their lowest found, and apart, from runs that aren't among those timed here. Atoms count as bonded within 1.22 times the sum of their covalent radii plus 0.1 Å, and hollows of different stacking aren't told apart.", "search": "The learned potential PET-MAD began 18 scans and 40 guesses with the bonds half made, and refined the lowest, which it also tried at 24 other places. Another learned potential climbed from 32 copies of the lowest tops. DFT tried 4 of the lowest paths, and a lower one may exist. Moves between sites and conformers are taken to be faster than the step. One calculator jumped between all these structures, which is the likely cause of any warning on its trajectory's energy.", "known_errors": ["Against 15 barriers of small molecules on Ru, Rh, Ir and NiAl, derived from measurements (three are those of functionals that match molecular beams, one of them RPBE), the mean absolute error was 0.41 eV (46% of the mean size) in rev-vdW-DF2, 0.50 (55%) in r²SCAN+rVV10, 0.35 (39%) in optB88-vdW and 0.16 (18%) in RPBE. On average rev-vdW-DF2 put the 7 from the gas 0.56 eV (77%) too low, the 5 splittings on the surface 0.29 eV (31%) too low and the 3 recombinations 0.28 eV (22%) too high. In rev-vdW-DF2, 29 differences between them of over 0.2 eV (0.87 on average) were 58% off, and 86% had the right sign. So rev-vdW-DF2 missed our pass mark (0.2 eV and 25%, with differences under 50% off and 85% right in sign). RPBE met it. Trends between faces are barely tested. No measured case had a halogen, a precursor or a large ligand, or was on Mo or a silicide.", "A random 162 steps were searched again on PET-MAD alone, about three times as hard and from another seed. In rev-vdW-DF2 its top was over 0.1 eV lower (about 14% of a typical barrier) in 24, and that much higher in 11. Only 10 of the lower ones were converged saddles that lead to the products, and those were at most 0.5 eV lower.", "As a test of the program alone, VASP made r²SCAN+rVV10 single points on the same structures for 1099 steps of smaller fragments without spin. Its barriers differed from our DFT code's by a mean 0.004 eV (0.6% of their mean size), and by at most 0.03."], "outcome": "The top is a saddle that was converged on DFT's forces, with a negative curvature along its mode. DFT relaxations from its two sides gave the structures before and after it. Those could stop at 0.05 eV/Å, so either may be a shelf and no true minimum.", "top_above_the_reactants_eV": {"rev-vdW-DF2": 0.35, "r²SCAN+rVV10": 0.81, "optB88-vdW": 0.3, "RPBE": 0.4, "range": "0.51 eV, 110% of their mean size (0.51 eV without RPBE)"}, "reaction_energy_eV": {"rev-vdW-DF2": -1.04, "r²SCAN+rVV10": -0.64, "optB88-vdW": -1.07, "RPBE": -1.05, "range": "0.43 eV, 45% of their mean size (0.43 eV without RPBE)", "signs": "agree"}, "rates": {"about": "By transition-state theory, at kT/h over the highest in free energy of the top and the two sides, with no tunnelling, diffusion or count of equivalent paths. Where two fragments meet, a constant is per site, and is to be multiplied by both coverages. The adsorbate's atoms vibrate harmonically on a rigid slab, with imaginary modes and those under 50 cm⁻¹ raised to that, which understates the entropy of what is loosely bound.", "°C": [200, 300, 400], "forward": {"rev-vdW-DF2_zero_point_change_to_the_top_eV": -0.04, "rev-vdW-DF2_prefactor_over_the_top_at_300_°C_per_s": "1.3e+13", "log10_rate_constant_per_s": {"rev-vdW-DF2": [9.7, 10.4, 10.8], "r²SCAN+rVV10": [4.8, 6.3, 7.4], "optB88-vdW": [10.3, 10.8, 11.2], "RPBE": [9.2, 9.9, 10.4], "range": [5.5, 4.5, 3.8], "range_without_RPBE": [5.5, 4.5, 3.8]}}, "backward": {"rev-vdW-DF2_zero_point_change_to_the_top_eV": -0.02, "rev-vdW-DF2_prefactor_over_the_top_at_300_°C_per_s": "2.5e+12", "log10_rate_constant_per_s": {"rev-vdW-DF2": [-2.3, 0.3, 2.1], "r²SCAN+rVV10": [-2.9, -0.2, 1.7], "optB88-vdW": [-2.1, 0.4, 2.2], "RPBE": [-2.9, -0.2, 1.7], "range": [0.8, 0.6, 0.5], "range_without_RPBE": [0.8, 0.6, 0.5]}}}, "in_rev-vdW-DF2": {"apart": {"cyclo[C(CH2CH3)(O)CHCHCHCH]*": "C to 1 Co (×5); O to 3 Co", "(EtCp)*": "C to 1 Co (×4); C to 2 Co", "O*": "O to 3 Co"}, "along_the_path": {"before": {"eV_against_the_top_on_the_structures_mesh": -0.31, "parting_C8–O9_Å": 1.47, "bonded": "O to 3 Co; C to 1 Co (×3); C to 2 Co"}, "top": {"eV_against_the_top_on_the_structures_mesh": 0.0, "parting_C8–O9_Å": 1.86, "bonded": "O to 3 Co; C to 1 Co (×4)"}, "after": {"eV_against_the_top_on_the_structures_mesh": -0.66, "parting_C8–O9_Å": 2.85, "bonded": "O to 3 Co; C to 1 Co (×3)"}}, "at_the_top": {"bonds_to_the_slab_Å": {"O9–Co(s)": [1.86, 1.91, 1.99], "C10–Co(s)": [2.05], "C12–Co(s)": [2.21], "C14–Co(s)": [1.98], "C16–Co(s)": [2.15]}, "own_bonds_Å": {"C1–C5": 1.53, "C5–C8": 1.51, "C8–C10": 1.48, "C10–C12": 1.46, "C12–C14": 1.47, "C8–C16": 1.48, "C14–C16": 1.47}, "bader_charge_e": -1.1, "bader_charges_e": {"C1": 0.03, "C5": 0.08, "C8": 0.14, "O9": -0.93, "C10": -0.14, "C12": -0.18, "C14": -0.13, "C16": -0.15}, "work_function_eV": {"clean": 5.21, "with_it": 3.98}, "d_band_centre_of_the_bonded_atoms_when_clean_eV": -1.39, "moment_of_the_cell_μB": {"clean": 106.89, "with_it": 105.26}, "largest_move_of_a_slab_atom_Å": 0.19, "wavenumbers_cm-1": "370i 77 81 94 121 168 218 250 272 305 347 362 421 452 551 572 650 715 735 756 770 795 864 873 935 954 960 1015 1035 1038 1103 1169 1219 1246 1255 1276 1317 1339 1362 1408 1445 1451 2891 2947 2950 2962 3010 3024 3040 3054 3079", "structure_Å": "C1 0.00 0.00 3.90; H2 -0.50 -0.98 3.91; H3 -0.22 0.50 4.86; H4 -0.44 0.59 3.09; C5 1.51 -0.14 3.71; H6 1.94 -0.70 4.56; H7 1.99 0.85 3.72; C8 1.95 -0.87 2.47; O9 1.25 0.36 1.26; C10 1.40 -2.20 2.13; H11 0.48 -2.55 2.59; C12 2.53 -3.09 1.90; H13 2.50 -4.15 2.20; C14 3.78 -2.32 1.98; H15 4.67 -2.72 2.47; C16 3.39 -0.91 2.13; H17 4.07 -0.19 2.59; Co(s) 2.76 -0.32 0.15; Co(s) 1.42 1.84 0.07; Co(s) 0.10 -0.38 0.00; Co(s) 1.38 -2.52 0.10; Co(s) 3.94 -2.50 0.01"}}, "run_times": ["a search for a fragment's poses with the learned potential PET-MAD (81 atoms): 724 s on 16 vCPUs (AMD EPYC).", "a search for a step's saddles with the learned potential PET-MAD (81 atoms): 805 s on 16 vCPUs (AMD EPYC).", "rev-vdW-DF2 search for a saddle and its ends in our DFT code, with the learned potential PET-MAD choosing the steps, 2 runs (81 atoms): 752 to 4,321 s each on 16 vCPUs (Intel Xeon).", "rev-vdW-DF2 relaxation of a slab in our DFT code (64 atoms): 82 s on 16 vCPUs (Intel Xeon).", "rev-vdW-DF2 single point on a slab in our DFT code, with a search for lower electronic states, 3 runs (64 to 81 atoms): 125 to 615 s each on 16 vCPUs (AMD EPYC, Intel Xeon).", "r²SCAN+rVV10 single point on a slab in our DFT code, with a search for lower electronic states, 2 runs (64 to 81 atoms): 301 to 441 s each on 16 vCPUs (AMD EPYC).", "optB88-vdW single point on a slab in our DFT code, with a search for lower electronic states, 2 runs (64 to 81 atoms): 136 to 303 s each on 16 vCPUs (AMD EPYC, Intel Xeon).", "RPBE single point on a slab in our DFT code, with a search for lower electronic states, 2 runs (64 to 81 atoms): 103 to 489 s each on 16 vCPUs (AMD EPYC, Intel Xeon).", "searches for saddles and their ends with a learned potential, and not DFT (81 atoms): 18 s on one shared H100.", "rev-vdW-DF2 force constants of an adsorbate by finite differences in our DFT code, 3 runs (81 atoms): 1,167 to 1,384 s each on 16 vCPUs (AMD EPYC, Intel Xeon)."]}